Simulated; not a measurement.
{"formula": "C30H28B2N2O4", "space_group": "P-1", "property": "electric field gradients and quadrupole couplings", "method": {"name": "r²SCAN+rVV10", "program": "dft", "known_error": "In our tests on 74 crystals, 83 quadrupole couplings of various elements lay typically 10% from the measured ones, and within 25% four times in five, though small ones can be far off."}, "notes": ["The gradients are for atoms at rest. Vzz is the tensor's principal value of largest size. A coupling is the size of eQVzz/h, for the isotope's tabulated quadrupole moment Q (Stone, IAEA, INDC(NDS)-0833, 2021). A site's number counts its element's sites in the structure's order.", "Our tests had no ²H, and no ¹⁴N in a molecule. Where water or a CH₃, NH₃ or NH₄ group turns, a measured coupling is an average, and can be far smaller.", "The remaining notes are on the crystal's structure and ground state.", "In a crystal of molecules, the gap in r²SCAN+rVV10 was typically 35 to 45% narrower than by G₀W₀ in our tests."], "structure": {"cell": {"a": 7.577, "b": 9.02, "c": 10.26, "alpha": 112.48, "beta": 98.6, "gamma": 109.09}, "sites": [["C", "2i", 0.0143, 0.3146, 0.3127], ["C", "2i", 0.0479, 0.852, 0.8068], ["C", "2i", 0.0674, 0.0545, 0.187], ["C", "2i", 0.1622, 0.8684, 0.4368], ["C", "2i", 0.1923, 0.3868, 0.4236], ["C", "2i", 0.2087, 0.677, 0.2244], ["C", "2i", 0.2287, 0.4544, 0.0029], ["C", "2i", 0.2448, 0.122, 0.2985], ["C", "2i", 0.2686, 0.631, 0.0952], ["C", "2i", 0.2766, 0.4097, 0.8731], ["C", "2i", 0.3046, 0.2902, 0.4166], ["C", "2i", 0.3219, 0.9809, 0.5867], ["C", "2i", 0.3579, 0.7647, 0.0557], ["C", "2i", 0.3685, 0.5434, 0.836], ["C", "2i", 0.4092, 0.7185, 0.9248], ["H", "2i", 0.018, 0.9254, 0.0926], ["H", "2i", 0.0768, 0.6134, 0.6812], ["H", "2i", 0.0676, 0.9352, 0.4269], ["H", "2i", 0.0726, 0.7407, 0.4288], ["H", "2i", 0.129, 0.5719, 0.2492], ["H", "2i", 0.1862, 0.9092, 0.8941], ["H", "2i", 0.1607, 0.3553, 0.0371], ["H", "2i", 0.2438, 0.5187, 0.5149], ["H", "2i", 0.2479, 0.2738, 0.8026], ["H", "2i", 0.2489, 0.9944, 0.6725], ["H", "2i", 0.4106, 0.5097, 0.7356], ["H", "2i", 0.4043, 0.1127, 0.5982], ["H", "2i", 0.4425, 0.3462, 0.5039], ["H", "2i", 0.4788, 0.821, 0.8947], ["B", "2i", 0.3658, 0.0036, 0.2899], ["O", "2i", 0.387, 0.9298, 0.1376], ["O", "2i", 0.4454, 0.8957, 0.5974], ["N", "2i", 0.2405, 0.8378, 0.3118]], "relaxed_in": "r²SCAN+rVV10", "starting_structure": "a measured one from the Crystallography Open Database"}, "values": {"sites": {"C1": {"Vzz_1e21_V_per_m2": 2.86, "asymmetry": 0.21}, "C2": {"Vzz_1e21_V_per_m2": 3.11, "asymmetry": 0.12}, "C3": {"Vzz_1e21_V_per_m2": 3.06, "asymmetry": 0.2}, "C4": {"Vzz_1e21_V_per_m2": 3.15, "asymmetry": 0.14}, "C5": {"Vzz_1e21_V_per_m2": 3.0, "asymmetry": 0.17}, "C6": {"Vzz_1e21_V_per_m2": 4.18, "asymmetry": 0.42}, "C7": {"Vzz_1e21_V_per_m2": 3.19, "asymmetry": 0.28}, "C8": {"Vzz_1e21_V_per_m2": 4.13, "asymmetry": 0.5}, "C9": {"Vzz_1e21_V_per_m2": 1.34, "asymmetry": 0.59}, "C10": {"Vzz_1e21_V_per_m2": 2.2, "asymmetry": 0.16}, "C11": {"Vzz_1e21_V_per_m2": 3.15, "asymmetry": 0.13}, "C12": {"Vzz_1e21_V_per_m2": 3.29, "asymmetry": 0.41}, "C13": {"Vzz_1e21_V_per_m2": -3.53, "asymmetry": 0.43}, "C14": {"Vzz_1e21_V_per_m2": 3.58, "asymmetry": 0.09}, "C15": {"Vzz_1e21_V_per_m2": 2.28, "asymmetry": 0.29}, "H1": {"Vzz_1e21_V_per_m2": 2.9, "asymmetry": 0.06, "isotope": "2H", "quadrupole_coupling_size_MHz": 0.2, "highest_NQR_line_MHz": 0.153}, "H2": {"Vzz_1e21_V_per_m2": 2.88, "asymmetry": 0.05, "isotope": "2H", "quadrupole_coupling_size_MHz": 0.199, "highest_NQR_line_MHz": 0.152}, "H3": {"Vzz_1e21_V_per_m2": 2.72, "asymmetry": 0.06, "isotope": "2H", "quadrupole_coupling_size_MHz": 0.188, "highest_NQR_line_MHz": 0.144}, "H4": {"Vzz_1e21_V_per_m2": 2.68, "asymmetry": 0.09, "isotope": "2H", "quadrupole_coupling_size_MHz": 0.185, "highest_NQR_line_MHz": 0.143}, "H5": {"Vzz_1e21_V_per_m2": 2.67, "asymmetry": 0.07, "isotope": "2H", "quadrupole_coupling_size_MHz": 0.184, "highest_NQR_line_MHz": 0.142}, "H6": {"Vzz_1e21_V_per_m2": 2.84, "asymmetry": 0.06, "isotope": "2H", "quadrupole_coupling_size_MHz": 0.196, "highest_NQR_line_MHz": 0.15}, "H7": {"Vzz_1e21_V_per_m2": 2.83, "asymmetry": 0.07, "isotope": "2H", "quadrupole_coupling_size_MHz": 0.196, "highest_NQR_line_MHz": 0.15}, "H8": {"Vzz_1e21_V_per_m2": 2.82, "asymmetry": 0.06, "isotope": "2H", "quadrupole_coupling_size_MHz": 0.195, "highest_NQR_line_MHz": 0.149}, "H9": {"Vzz_1e21_V_per_m2": 2.92, "asymmetry": 0.07, "isotope": "2H", "quadrupole_coupling_size_MHz": 0.202, "highest_NQR_line_MHz": 0.155}, "H10": {"Vzz_1e21_V_per_m2": 2.6, "asymmetry": 0.06, "isotope": "2H", "quadrupole_coupling_size_MHz": 0.18, "highest_NQR_line_MHz": 0.137}, "H11": {"Vzz_1e21_V_per_m2": 2.86, "asymmetry": 0.04, "isotope": "2H", "quadrupole_coupling_size_MHz": 0.198, "highest_NQR_line_MHz": 0.151}, "H12": {"Vzz_1e21_V_per_m2": 2.61, "asymmetry": 0.08, "isotope": "2H", "quadrupole_coupling_size_MHz": 0.18, "highest_NQR_line_MHz": 0.139}, "H13": {"Vzz_1e21_V_per_m2": 2.86, "asymmetry": 0.04, "isotope": "2H", "quadrupole_coupling_size_MHz": 0.198, "highest_NQR_line_MHz": 0.15}, "H14": {"Vzz_1e21_V_per_m2": 2.76, "asymmetry": 0.07, "isotope": "2H", "quadrupole_coupling_size_MHz": 0.191, "highest_NQR_line_MHz": 0.146}, "B": {"Vzz_1e21_V_per_m2": -1.57, "asymmetry": 0.51, "Vzz_axis": "towards a neighbouring C", "isotope": "11B", "quadrupole_coupling_size_MHz": 1.54, "highest_NQR_line_MHz": 0.804}, "O1": {"Vzz_1e21_V_per_m2": 14.3, "asymmetry": 0.12, "isotope": "17O", "quadrupole_coupling_size_MHz": 8.85, "highest_NQR_line_MHz": 2.65}, "O2": {"Vzz_1e21_V_per_m2": 16.3, "asymmetry": 0.53, "isotope": "17O", "quadrupole_coupling_size_MHz": 10.1, "highest_NQR_line_MHz": 2.88}, "N": {"Vzz_1e21_V_per_m2": 3.07, "asymmetry": 0.77, "isotope": "14N", "quadrupole_coupling_size_MHz": 1.52, "highest_NQR_line_MHz": 1.43}}}, "ground_state": {"method": "r²SCAN+rVV10", "program": "dft", "energy_above_hull_meV_per_atom": 200, "magnetic_order": "none"}, "notes_on_the_results": {"notes": ["By Löwdin's projections, B's p orbital along the axis of Vzz holds 0.75 electrons, and the two across it 0.57 each on average. These counts move charge from anions to cations, so they compare only between sites with like neighbours, and to about 0.03 electron. In our tests an imbalance of under 0.2 electron followed the gradient poorly."]}, "run_times": {"this_property": ["r²SCAN+rVV10 single point with electric field gradients (66 atoms, 80 k-points): 41 s on 16 vCPUs (Intel Xeon).", "r²SCAN+rVV10 single point (66 atoms, 80 k-points): 47 s on 16 vCPUs (Intel Xeon).", "Together these used 23 vCPU-minutes."]}}